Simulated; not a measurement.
{"formula": "Cs2AgAl3F12", "space_group": "R-3m", "property": "band gap", "method": {"name": "HSE06, without phonons or spin–orbit coupling, but for the values that name the coupling", "program": "dft"}, "notes": ["Coordinates of k are in the reciprocal axes of the conventional cell."], "structure": {"cell": {"a": 7.039, "c": 18.521}, "sites": [["Cs", "6c", 0, 0, 0.382], ["Ag", "3a", 0, 0, 0], ["Al", "9d", 0.5, 0, 0.5], ["F", "18h", 0.1248, 0.8752, 0.1648], ["F", "18h", 0.1632, 0.8368, 0.7382]], "relaxed_in": "r²SCAN", "starting_structure": "a calculated one from the Alexandria database"}, "values": {"band_gap_eV": 5.79, "gap_type": "indirect, but nearly direct", "valence_top_at": "zone-boundary point k = (0, 0, 1.5)", "conduction_bottom_at": "Γ", "least_direct_gap_eV": 5.81, "least_direct_gap_at": "Γ", "band_gap_with_spin_orbit_eV": 5.72}, "ground_state": {"method": "r²SCAN", "program": "dft", "energy_above_hull_meV_per_atom": 0, "band_gap_eV": 4.27, "magnetic_order": "none"}, "notes_on_the_results": {"notes": ["The gap with spin–orbit coupling is HSE06's, less the 0.07 eV that the coupling takes from the gap in r²SCAN on this structure."], "on_the_method": {"known_error": "In our tests on ten ionic halides to which it gave 4 to 6 eV, HSE06 was 1.1 to 2.6 eV narrower than the measured band gap."}}, "run_times": {"this_property": ["HSE06 single point with band energies (18 atoms, 25 k-points, bands at 3 k-points): 13 s on 16 vCPUs (AMD EPYC).", "r²SCAN+SOC single point with band energies (18 atoms, 50 k-points, with a search for the band edges over many further k-points): 13 s on 16 vCPUs (AMD EPYC).", "Together these used 6.9 vCPU-minutes.", "Of these, the runs added for a study of the band edges with spin–orbit coupling (methods run: r²SCAN+SOC) used 3.5 vCPU-minutes.", "A calculation may also rest on runs that weren't added for it."]}}